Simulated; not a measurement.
{"formula": "CsLiBaP2O7", "space_group": "P2_1/c", "property": "Bader charges", "method": {"name": "r²SCAN, with Bader's analysis of the density", "program": "our DFT code", "known_error": "In our tests on over 100 crystals, our DFT code's and VASP's mean charges of an element differed by 0.01 e in the median, and by about 0.3 e at most, in perchlorates, where our DFT code's match a calculation with all the electrons."}, "notes": ["A Bader charge is not an oxidation state: in a salt it's usually smaller, and in an alloy it also counts how the atoms share the space.", "Our own script averages the atoms' charges, and gives any maximum of the density on a bond between two like atoms of a non-metal or metalloid to those atoms.", "The remaining notes are on the crystal's structure and ground state.", "The gap in r²SCAN is typically 20 to 30% too narrow, by our tests."], "values": {"mean_charges_e": {"Cs": 0.91, "Li": 0.91, "Ba": 1.67, "P": 3.85, "O": -1.6}, "mean_basin_volumes_Å3": {"Cs": 37.7, "Li": 3.1, "Ba": 24.9, "P": 2.9, "O": 18.0}}, "structure": {"cell": {"a": 7.106, "b": 10.838, "c": 10.732, "beta": 105.66}, "sites": [["Cs", "4e", 0.2467, 0.1727, 0.0042], ["Li", "4e", 0.3362, 0.7413, 0.6414], ["Ba", "4e", 0.195, 0.5577, 0.8781], ["P", "4e", 0.1632, 0.6351, 0.3374], ["P", "4e", 0.3774, 0.0155, 0.6974], ["O", "4e", 0.004, 0.0494, 0.1617], ["O", "4e", 0.1234, 0.7212, 0.221], ["O", "4e", 0.1803, 0.0576, 0.612], ["O", "4e", 0.2428, 0.705, 0.4632], ["O", "4e", 0.346, 0.5451, 0.3287], ["O", "4e", 0.4647, 0.586, 0.1304], ["O", "4e", 0.4804, 0.6204, 0.7565]], "relaxed_in": "r²SCAN", "starting_structure": "a measured one from the Crystallography Open Database"}, "ground_state": {"method": "r²SCAN", "program": "our DFT code", "energy_above_hull_meV_per_atom": 0, "magnetic_order": "none"}, "run_times": {"this_property": ["Our DFT code, r²SCAN single point with Bader charges (48 atoms, 48 k-points): 44 s on 16 vCPUs (AMD EPYC)."]}}